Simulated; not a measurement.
{"formula": "PaTe2Cl2", "space_group": "C2/m", "property": "magnetic ground state among collinear orders", "method": {"name": "r²SCAN+rVV10", "program": "dft", "known_error": "On compounds of Ce, Yb and the actinides in our tests, it told rightly whether a magnet has a net moment or is an antiferromagnet in 29 of 41, and gave moments to 30 of 43 that have no magnetic order. Its competing phases and elements may have used any of our builds. Put on one zero, their energies agreed within 0.13 meV per atom in nine of ten, but about one magnetic run in fifty ended in another state."}, "notes": ["The moments are spins alone, and a site's is that within a sphere whose radius is about 0.4 of its atom's shortest bond.", "A label such as Te1 counts that element's sites, in the structure's order.", "The values with spin–orbit coupling rest on a further run, with no atom moved and the spins started along c. All the others leave it out.", "Few compounds of Pa have been made, so a missing competing phase is likelier than usual.", "A partly filled 5f shell has several states in r²SCAN, and a calculation can end in one that is up to 0.1 eV per atom above the lowest, with another gap and another ranking of the magnetic orders. In our tests, r²SCAN's volumes for metals with moments on uranium, plutonium or americium ran from 6% too small to 15% too large.", "DFT can miss strong correlation in the 5f bands of protactinium, so the real states at the Fermi level may be quite different.", "Without a U, r²SCAN+rVV10 can turn an insulating oxide or halide with moments into a metal.", "r²SCAN+rVV10 can give a metal moments that are too large, or that the real one lacks, and can choose the wrong order."], "caution": "Some of these results are doubtful; see the notes after them.", "values": {"magnetic_order": "antiferromagnetic", "kind_of_order_is_decided_in_this_method": false, "net_moment_μB_per_formula_unit": 0.0, "site_moments_μB": {"Pa": [0.69, -0.69], "Te1": [0.03, -0.03], "Te2": [0.03, -0.03]}, "with_spin_orbit": {"sizes_of_spin_moments_μB": {"Pa": 0.53}}, "without_it_on_the_same_k_points": {"sizes_of_spin_moments_μB": {"Pa": 0.66}}, "list_of_orders": [{"order": "the ground state's order (spins opposed in none of the Pa–Pa pairs at 3.91 Å, half at 4.44 Å, half at 7.17 Å and all at 7.21 Å)", "energy_meV_per_magnetic_atom": -3.5}, {"order": "spins opposed in none of the Pa–Pa pairs at 3.91 Å, half at 4.44 Å, half at 7.17 Å and none at 7.21 Å", "energy_meV_per_magnetic_atom": -1.8}, {"order": "parallel spins", "energy_meV_per_magnetic_atom": 0}, {"order": "spins opposed in none of the Pa–Pa pairs at 3.91 Å, none at 4.44 Å, all at 7.17 Å and all at 7.21 Å", "energy_meV_per_magnetic_atom": 0.1}, {"order": "spins opposed in all of the Pa–Pa pairs at 3.91 Å, all at 4.44 Å, all at 7.17 Å and none at 7.21 Å", "energy_meV_per_magnetic_atom": 42}]}, "structure": {"cell": {"a": 6.967, "b": 13.302, "c": 7.237, "beta": 114.31}, "sites": [["Pa", "4g", 0, 0.146, 0], ["Te", "4i", 0.1347, 0, 0.3723], ["Te", "4i", 0.3838, 0, 0.1384], ["Cl", "8j", 0.206, 0.2193, 0.7629]], "relaxed_in": "r²SCAN+rVV10", "starting_structure": "a calculated one from the Alexandria database"}, "ground_state": {"method": "r²SCAN+rVV10", "program": "dft", "energy_above_hull_meV_per_atom": 28}, "notes_on_the_results": {"notes": ["By their coarse meshes of k-points, the list's energies can be several meV off.", "The moments on protactinium are the spins alone, without the orbital moment, which opposes the spin and is usually as large or larger. The real moments on protactinium, and their order, may be quite different, and in many such metals they vanish.", "The magnetic order is undecided, since the lowest states are too close to rank with confidence. One of them has a net moment of 0.7 μB per formula unit, and the values are for another. Spins are parallel out to 3.88 Å, and opposed in half of the Pa–Pa pairs at 4.45 Å. The spins form (1 1 −1) layers 1.6 to 3.9 Å apart, two up and two down.", "This is the lowest state found from 14 collinear starts. The list's distances and energies, per Pa, are from rougher runs with fewer k-points, on the structure relaxed from parallel spins. With the two compared states relaxed and with the full k-points, this state lies 2.4 meV per Pa below parallel spins. The list leaves out further states, from +6.0 up.", "In its magnetic order, a distortion strains the crystal by up to 0.2% and shifts atoms by up to 0.01 Å, which is averaged out in the structure that is given.", "Spin–orbit coupling takes the ground state's density of states at the Fermi level from 0.41 to 0.51 per eV per atom."]}}